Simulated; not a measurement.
{"formula": "NaPF6·H2O", "space_group": "Pnna", "property": "effective masses", "method": {"name": "r²SCAN without spin–orbit coupling or phonons, as the bare bands' conductivity masses, averaged over each edge's carriers at 300 K", "program": "The DFT code and BoltzTraP2 26.3.1", "known_error": "We have no test on bands as narrow as its holes', whose masses depend strongly on the functional, and whose real carriers often hop as small polarons, while in our tests the electrons' masses of 12 semiconductors were 8% off HSE06's."}, "notes": ["A carrier's mass is the harmonic mean over directions.", "The distance to the next band is the least at one k-point, among the states within 0.1 eV of the edge.", "A density-of-states mass gives the effective density of states at 300 K, and can lie under the conductivity mass where a band isn't parabolic.", "Values are capped at 50 mₑ. A heavier mass is only rough, and the interpolation's noise can make it far too light.", "The remaining notes are on the crystal's structure and ground state.", "The gap of a halide in r²SCAN is typically 25 to 35% too narrow, by our tests."], "structure": {"cell": {"a": 10.398, "b": 7.873, "c": 6.044}, "sites": [["Na", "4d", 0.2289, 0.25, 0.25], ["H", "8e", 0.1764, 0.5105, 0.9276], ["P", "4a", 0, 0, 0], ["O", "4c", 0.25, 0, 0.4757], ["F", "8e", -0.0014, 0.5472, 0.7602], ["F", "8e", 0.0987, 0.6544, 0.4553], ["F", "8e", 0.1204, 0.1267, 0.9588]], "relaxed_in": "r²SCAN", "starting_structure": "a measured one from the Crystallography Open Database"}, "values": {"electron_mass_mₑ": 0.62, "electron_masses_by_direction_mₑ": {"along a": 0.6, "along c": 0.62, "along b": 0.64}, "electron_density_of_states_mass_mₑ": 0.62, "effective_density_of_conduction_states_at_300_K_per_cm3": 1.2e+19, "conduction_bottom_at": "Γ", "distance_to_the_next_conduction_band_eV": 1.2, "hole_mass_mₑ": 25, "hole_masses_by_direction_mₑ": {"along b": 9.8, "along a": "over 50", "along c": "over 50"}, "hole_density_of_states_mass_mₑ": 17, "effective_density_of_valence_states_at_300_K_per_cm3": 1.7e+21, "valence_top_at": "Γ", "distance_to_the_next_valence_band_eV": 0.0}, "ground_state": {"method": "r²SCAN", "program": "dft", "energy_above_hull_meV_per_atom": 7, "magnetic_order": "none"}, "notes_on_the_results": {"notes": ["Holes, whose edge lies at Γ: 9.80 mₑ along b, 120 along a and 130 along c, with a harmonic mean of 25.4. Their density-of-states mass, with all bands and valleys, is 16.8 mₑ. At the edge's own wavevector, the next band lies 0.03 eV lower. Among the states within 0.1 eV of the edge, that vertical distance falls to zero."]}, "run_times": {"this_property": ["r²SCAN single point with band energies, 5 runs (44 atoms, 24 k-points): from 14 s (bands at 30 k-points) to 50 s (bands at 320 k-points) on 16 vCPUs (AMD EPYC), summing to 2.5 min.", "BoltzTraP2, band interpolation and Boltzmann transport (44 atoms, 5 bands, 218 irreducible k-points): 3 s on 4 vCPUs (Intel Xeon).", "Together these used 41 vCPU-minutes."]}}